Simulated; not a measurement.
{"material": "amorphous Be₀.₆La₀.₄O₁.₀₃N₀.₁₁ on GaN", "family": "amorphous insulators on GaN and silicon carbide", "design": {"channel": "GaN", "host": "Be", "guest": "La", "share": 0.4, "nitrogen": 0.1}, "what": "one periodic stack of amorphous Be₀.₆La₀.₄O₁.₀₃N₀.₁₁ and GaN(0001), with two interfaces", "formula": "Be35Ga120La23H18N127O68", "method": "Quenched from the melt with the learned potential PET-MAD, and partly relaxed in r²SCAN with the channel's inner planes held. The barriers use this stack's line-up, HSE06 edges for the channel, and dielectric-dependent PBE0 edges for the vibrating glass. The channel is two mirrored halves, whose backs are capped with hydrogen and face each other across a gap.", "check_against_measurements": {"summary": "Barriers for holes were compared with 18 photoemission values from three groups, mostly of simple oxides on GaN. A change of insulator within one group's values was 0.63 eV off, against 1.03 eV for predicting no change, but among the metal oxides alone it was hardly better than predicting no change. Barriers for electrons failed the same check (1.6 eV off, no better than no change), and oxynitrides, the interface's own dipole and the other properties are unchecked.", "properties": {"barrier for holes": {"bar": "missed, with an error in a change of 0.63 eV, where 0.5 was allowed and predicting no change gives 1.03", "least_change_taken_as_resolved": "0.65 eV"}}, "failed": {"barrier for electrons": "an error in a change of 1.63 eV, against a bar of 0.50 and 1.60 for predicting no change"}}, "known_limit": "Against 12 measured cases on GaN and SiC, ten of this method's conduction edges were within about 0.8 eV, as often high as low. MgO's was about 3 eV too low, and that of an oxide of Al and Ti 1.5 eV too high. So a change in the barrier for electrons between insulators was no better than predicting none.", "caveats": ["By our own rule, a cell is partly crystallised if its cations' strongest Bragg peak is over half a perfect crystal's. Glassy ones have 0.15 to 0.4 of it, and some lie between.", "The hybrid's gaps of these glasses can miss those of real films by about 2 eV either way. Silica's is 9.9 eV against a measured 8.9 (Afanas'ev and Stesmans, 2000), and MgO's barriers on GaN are 2.3 eV for holes and 0.1 for electrons, against a measured 1.2 and 2.8 (Supardan and colleagues, 2019)."], "quench_ps": 14.1, "partly_crystallised": false, "strongest_bragg_peak_of_the_cations": 0.16, "barriers_ev": {"electrons": 1.83, "holes": 0.162}, "r2scan_gap_at_one_k_point_ev": 1.674, "largest_force_left_ev_angstrom": 0.428, "structure_from_learned_potential": {"lattice_angstrom": [[9.567, 5.524, 0.0], [-9.567, 5.524, 0.0], [0.0, 0.0, 45.701]], "sites_fractional": [["Ga", 0.0091, 0.5063, 0.6126], ["Ga", 0.1718, 0.8351, 0.6131], ["Ga", 0.0046, 0.0092, 0.6158], ["Ga", 0.172, 0.3348, 0.6129], ["Ga", 0.3374, 0.6665, 0.611], ["Ga", 0.3394, 0.1632, 0.6152], ["Ga", 0.4987, 0.5003, 0.6154], ["Ga", 0.6723, 0.8401, 0.614], ["Ga", 0.5022, 0.999, 0.6108], ["Ga", 0.6758, 0.3437, 0.6133], ["Ga", 0.8389, 0.6764, 0.6178], ["Ga", 0.8437, 0.1787, 0.6151], ["N", 0.1731, 0.6713, 0.5982], ["N", 0.3368, 0.0004, 0.5985], ["N", 0.1749, 0.1687, 0.6006], ["N", 0.3365, 0.4998, 0.5988], ["N", 0.5042, 0.8334, 0.5987], ["N", 0.5035, 0.3349, 0.6014], ["N", 0.6693, 0.6692, 0.602], ["N", 0.8382, 0.0085, 0.6006], ["N", 0.6724, 0.1717, 0.6015], ["N", 0.8403, 0.5095, 0.5995], ["N", 0.0043, 0.8408, 0.6019], ["N", 0.0072, 0.3383, 0.5991], ["Ga", 0.1671, 0.6673, 0.5562], ["Ga", 0.333, 0.0001, 0.5564], ["Ga", 0.1677, 0.1663, 0.5575], ["Ga", 0.3338, 0.4994, 0.5565], ["Ga", 0.5007, 0.8328, 0.5562], ["Ga", 0.5, 0.3334, 0.5577], ["Ga", 0.6673, 0.6666, 0.5582], ["Ga", 0.8343, 0.0014, 0.5576], ["Ga", 0.6684, 0.168, 0.5573], ["Ga", 0.8345, 0.5021, 0.5572], ["Ga", 0.9998, 0.834, 0.5581], ["Ga", 0.0008, 0.3339, 0.5567], ["N", 0.0, 0.5, 0.5431], ["N", 0.1667, 0.8333, 0.5431], ["N", 0.0, 0.0, 0.5431], ["N", 0.1667, 0.3333, 0.5431], ["N", 0.3333, 0.6667, 0.5431], ["N", 0.3333, 0.1667, 0.5431], ["N", 0.5, 0.5, 0.5431], ["N", 0.6667, 0.8333, 0.5431], ["N", 0.5, 0.0, 0.5431], ["N", 0.6667, 0.3333, 0.5431], ["N", 0.8333, 0.6667, 0.5431], ["N", 0.8333, 0.1667, 0.5431], ["Ga", 0.0, 0.5, 0.5003], ["Ga", 0.1667, 0.8333, 0.5003], ["Ga", 0.0, 0.0, 0.5003], ["Ga", 0.1667, 0.3333, 0.5003], ["Ga", 0.3333, 0.6667, 0.5003], ["Ga", 0.3333, 0.1667, 0.5003], ["Ga", 0.5, 0.5, 0.5003], ["Ga", 0.6667, 0.8333, 0.5003], ["Ga", 0.5, 0.0, 0.5003], ["Ga", 0.6667, 0.3333, 0.5003], ["Ga", 0.8333, 0.6667, 0.5003], ["Ga", 0.8333, 0.1667, 0.5003], ["N", 0.1667, 0.6667, 0.4863], ["N", 0.3333, 1.0, 0.4863], ["N", 0.1667, 0.1667, 0.4863], ["N", 0.3333, 0.5, 0.4863], ["N", 0.5, 0.8333, 0.4863], ["N", 0.5, 0.3333, 0.4863], ["N", 0.6667, 0.6667, 0.4863], ["N", 0.8333, 1.0, 0.4863], ["N", 0.6667, 0.1667, 0.4863], ["N", 0.8333, 0.5, 0.4863], ["N", 0.0, 0.8333, 0.4863], ["N", 1.0, 0.3333, 0.4863], ["Ga", 0.1667, 0.6667, 0.4434], ["Ga", 0.3333, 1.0, 0.4434], ["Ga", 0.1667, 0.1667, 0.4434], ["Ga", 0.3333, 0.5, 0.4434], ["Ga", 0.5, 0.8333, 0.4434], ["Ga", 0.5, 0.3333, 0.4434], ["Ga", 0.6667, 0.6667, 0.4434], ["Ga", 0.8333, 1.0, 0.4434], ["Ga", 0.6667, 0.1667, 0.4434], ["Ga", 0.8333, 0.5, 0.4434], ["Ga", 0.0, 0.8333, 0.4434], ["Ga", 1.0, 0.3333, 0.4434], ["N", 0.0, 0.5, 0.4294], ["N", 0.1667, 0.8333, 0.4294], ["N", 0.0, 0.0, 0.4294], ["N", 0.1667, 0.3333, 0.4294], ["N", 0.3333, 0.6667, 0.4294], ["N", 0.3333, 0.1667, 0.4294], ["N", 0.5, 0.5, 0.4294], ["N", 0.6667, 0.8333, 0.4294], ["N", 0.5, 0.0, 0.4294], ["N", 0.6667, 0.3333, 0.4294], ["N", 0.8333, 0.6667, 0.4294], ["N", 0.8333, 0.1667, 0.4294], ["Ga", 0.0, 0.5, 0.3866], ["Ga", 0.1667, 0.8333, 0.3866], ["Ga", 0.0, 0.0, 0.3866], ["Ga", 0.1667, 0.3333, 0.3866], ["Ga", 0.3333, 0.6667, 0.3866], ["Ga", 0.3333, 0.1667, 0.3866], ["Ga", 0.5, 0.5, 0.3866], ["Ga", 0.6667, 0.8333, 0.3866], ["Ga", 0.5, 0.0, 0.3866], ["Ga", 0.6667, 0.3333, 0.3866], ["Ga", 0.8333, 0.6667, 0.3866], ["Ga", 0.8333, 0.1667, 0.3866], ["N", 0.1667, 0.6667, 0.3726], ["N", 0.3333, 1.0, 0.3726], ["N", 0.1667, 0.1667, 0.3726], ["N", 0.3333, 0.5, 0.3726], ["N", 0.5, 0.8333, 0.3726], ["N", 0.5, 0.3333, 0.3726], ["N", 0.6667, 0.6667, 0.3726], ["N", 0.8333, 1.0, 0.3726], ["N", 0.6667, 0.1667, 0.3726], ["N", 0.8333, 0.5, 0.3726], ["N", 0.0, 0.8333, 0.3726], ["N", 1.0, 0.3333, 0.3726], ["H", 0.3333, 1.0, 0.3503], ["H", 0.1667, 0.1667, 0.3503], ["H", 0.3333, 0.5, 0.3503], ["H", 0.5, 0.8333, 0.3503], ["H", 0.6667, 0.6667, 0.3503], ["H", 0.6667, 0.1667, 0.3503], ["H", 0.8333, 0.5, 0.3503], ["H", 0.0, 0.8333, 0.3503], ["H", 1.0, 0.3333, 0.3503], ["Ga", 0.0007, 0.4928, 0.9966], ["Ga", 0.164, 0.8243, 0.9984], ["Ga", 0.9988, 0.9925, 0.0024], ["Ga", 0.1628, 0.3251, 0.9986], ["Ga", 0.3323, 0.6609, 0.0018], ["Ga", 0.3298, 0.1583, 0.0024], ["Ga", 0.4899, 0.4864, 0.0033], ["Ga", 0.6722, 0.8399, 0.0012], ["Ga", 0.4974, 0.9911, 0.997], ["Ga", 0.6574, 0.3235, 0.0034], ["Ga", 0.8273, 0.6563, 0.0003], ["Ga", 0.8353, 0.1612, 0.0022], ["N", 0.1636, 0.6606, 0.0138], ["N", 0.3315, 0.9895, 0.0129], ["N", 0.1646, 0.1618, 0.0147], ["N", 0.3261, 0.4925, 0.0147], ["N", 0.5003, 0.8297, 0.0137], ["N", 0.4944, 0.3251, 0.0172], ["N", 0.6616, 0.6631, 0.0126], ["N", 0.835, 0.9964, 0.0167], ["N", 0.6623, 0.1568, 0.0131], ["N", 0.8321, 0.4914, 0.0132], ["N", 0.9973, 0.8217, 0.0135], ["N", 0.0002, 0.3311, 0.0143], ["Ga", 0.1654, 0.6656, 0.0564], ["Ga", 0.3334, 0.9978, 0.0564], ["Ga", 0.1665, 0.1672, 0.0571], ["Ga", 0.3313, 0.4986, 0.0573], ["Ga", 0.5001, 0.8335, 0.0567], ["Ga", 0.4992, 0.3322, 0.0587], ["Ga", 0.6665, 0.6668, 0.0567], ["Ga", 0.8337, 0.9998, 0.0582], ["Ga", 0.6657, 0.1644, 0.0567], ["Ga", 0.8347, 0.4992, 0.0565], ["Ga", 0.0003, 0.8315, 0.0567], ["Ga", 0.001, 0.3343, 0.0566], ["N", 0.0, 0.5, 0.0708], ["N", 0.1667, 0.8333, 0.0708], ["N", 0.0, 0.0, 0.0708], ["N", 0.1667, 0.3333, 0.0708], ["N", 0.3333, 0.6667, 0.0708], ["N", 0.3333, 0.1667, 0.0708], ["N", 0.5, 0.5, 0.0708], ["N", 0.6667, 0.8333, 0.0708], ["N", 0.5, 0.0, 0.0708], ["N", 0.6667, 0.3333, 0.0708], ["N", 0.8333, 0.6667, 0.0708], ["N", 0.8333, 0.1667, 0.0708], ["Ga", 0.0, 0.5, 0.1137], ["Ga", 0.1667, 0.8333, 0.1137], ["Ga", 0.0, 0.0, 0.1137], ["Ga", 0.1667, 0.3333, 0.1137], ["Ga", 0.3333, 0.6667, 0.1137], ["Ga", 0.3333, 0.1667, 0.1137], ["Ga", 0.5, 0.5, 0.1137], ["Ga", 0.6667, 0.8333, 0.1137], ["Ga", 0.5, 0.0, 0.1137], ["Ga", 0.6667, 0.3333, 0.1137], ["Ga", 0.8333, 0.6667, 0.1137], ["Ga", 0.8333, 0.1667, 0.1137], ["N", 0.1667, 0.6667, 0.1277], ["N", 0.3333, 1.0, 0.1277], ["N", 0.1667, 0.1667, 0.1277], ["N", 0.3333, 0.5, 0.1277], ["N", 0.5, 0.8333, 0.1277], ["N", 0.5, 0.3333, 0.1277], ["N", 0.6667, 0.6667, 0.1277], ["N", 0.8333, 1.0, 0.1277], ["N", 0.6667, 0.1667, 0.1277], ["N", 0.8333, 0.5, 0.1277], ["N", 0.0, 0.8333, 0.1277], ["N", 1.0, 0.3333, 0.1277], ["Ga", 0.1667, 0.6667, 0.1705], ["Ga", 0.3333, 1.0, 0.1705], ["Ga", 0.1667, 0.1667, 0.1705], ["Ga", 0.3333, 0.5, 0.1705], ["Ga", 0.5, 0.8333, 0.1705], ["Ga", 0.5, 0.3333, 0.1705], ["Ga", 0.6667, 0.6667, 0.1705], ["Ga", 0.8333, 1.0, 0.1705], ["Ga", 0.6667, 0.1667, 0.1705], ["Ga", 0.8333, 0.5, 0.1705], ["Ga", 0.0, 0.8333, 0.1705], ["Ga", 1.0, 0.3333, 0.1705], ["N", 0.0, 0.5, 0.1845], ["N", 0.1667, 0.8333, 0.1845], ["N", 0.0, 0.0, 0.1845], ["N", 0.1667, 0.3333, 0.1845], ["N", 0.3333, 0.6667, 0.1845], ["N", 0.3333, 0.1667, 0.1845], ["N", 0.5, 0.5, 0.1845], ["N", 0.6667, 0.8333, 0.1845], ["N", 0.5, 0.0, 0.1845], ["N", 0.6667, 0.3333, 0.1845], ["N", 0.8333, 0.6667, 0.1845], ["N", 0.8333, 0.1667, 0.1845], ["Ga", 0.0, 0.5, 0.2273], ["Ga", 0.1667, 0.8333, 0.2273], ["Ga", 0.0, 0.0, 0.2273], ["Ga", 0.1667, 0.3333, 0.2273], ["Ga", 0.3333, 0.6667, 0.2273], ["Ga", 0.3333, 0.1667, 0.2273], ["Ga", 0.5, 0.5, 0.2273], ["Ga", 0.6667, 0.8333, 0.2273], ["Ga", 0.5, 0.0, 0.2273], ["Ga", 0.6667, 0.3333, 0.2273], ["Ga", 0.8333, 0.6667, 0.2273], ["Ga", 0.8333, 0.1667, 0.2273], ["N", 0.1667, 0.6667, 0.2413], ["N", 0.3333, 1.0, 0.2413], ["N", 0.1667, 0.1667, 0.2413], ["N", 0.3333, 0.5, 0.2413], ["N", 0.5, 0.8333, 0.2413], ["N", 0.5, 0.3333, 0.2413], ["N", 0.6667, 0.6667, 0.2413], ["N", 0.8333, 1.0, 0.2413], ["N", 0.6667, 0.1667, 0.2413], ["N", 0.8333, 0.5, 0.2413], ["N", 0.0, 0.8333, 0.2413], ["N", 1.0, 0.3333, 0.2413], ["H", 0.3333, 1.0, 0.2636], ["H", 0.1667, 0.1667, 0.2636], ["H", 0.3333, 0.5, 0.2636], ["H", 0.5, 0.8333, 0.2636], ["H", 0.6667, 0.6667, 0.2636], ["H", 0.6667, 0.1667, 0.2636], ["H", 0.8333, 0.5, 0.2636], ["H", 0.0, 0.8333, 0.2636], ["H", 1.0, 0.3333, 0.2636], ["O", 0.908, 0.1482, 0.8681], ["O", 0.848, 0.5276, 0.7993], ["O", 0.2051, 0.561, 0.7457], ["O", 0.6634, 0.0588, 0.8407], ["O", 0.4579, 0.306, 0.9177], ["O", 0.171, 0.3317, 0.6545], ["La", 0.6355, 0.176, 0.6837], ["N", 0.0297, 0.4926, 0.955], ["O", 0.7035, 0.0614, 0.911], ["N", 0.8486, 0.6616, 0.6597], ["Be", 0.8216, 0.709, 0.7401], ["O", 0.7666, 0.1299, 0.7155], ["La", 0.5905, 0.185, 0.9177], ["O", 0.3449, 0.1172, 0.6546], ["Be", 0.1746, 0.6505, 0.951], ["La", 0.8146, 0.9375, 0.6963], ["Be", 0.8229, 0.1328, 0.84], ["La", 0.0813, 0.7297, 0.793], ["Be", 0.4581, 0.3115, 0.9525], ["O", 0.7182, 0.3789, 0.654], ["O", 0.616, 0.3247, 0.9638], ["O", 0.4774, 0.8234, 0.8635], ["Be", 0.8702, 0.1421, 0.9045], ["O", 0.2075, 0.8246, 0.6533], ["N", 0.2725, 0.7352, 0.9117], ["Be", 0.9758, 0.2954, 0.7877], ["O", 0.746, 0.9582, 0.7594], ["Be", 0.2208, 0.8412, 0.9238], ["O", 0.9838, 0.9743, 0.963], ["O", 0.8865, 0.2294, 0.6564], ["O", 0.3811, 0.2349, 0.8365], ["O", 0.9044, 0.189, 0.8124], ["Be", 0.4205, 0.3552, 0.8133], ["La", 0.6484, 0.5281, 0.6883], ["O", 0.8676, 0.6058, 0.7283], ["O", 0.1176, 0.4173, 0.8611], ["O", 0.7048, 0.883, 0.9603], ["La", 0.8084, 0.3948, 0.7505], ["O", 0.9539, 0.3025, 0.916], ["O", 0.3225, 0.2668, 0.7362], ["O", 0.8645, 0.1531, 0.963], ["Be", 0.6306, 0.9511, 0.9381], ["La", 0.1587, 0.1097, 0.9282], ["La", 0.5429, 0.8887, 0.7925], ["La", 0.209, 0.4584, 0.9156], ["Be", 0.0708, 0.2647, 0.8696], ["O", 0.4607, 0.4964, 0.8297], ["O", 0.0185, 0.1821, 0.7009], ["Be", 0.1609, 0.5213, 0.7127], ["Be", 0.3447, 0.9731, 0.6645], ["La", 0.3158, 0.5944, 0.8368], ["O", 0.1637, 0.7927, 0.9567], ["La", 0.585, 0.2224, 0.8181], ["O", 0.7571, 0.8408, 0.8306], ["Be", 0.3515, 0.6672, 0.6878], ["La", 0.9386, 0.9931, 0.7984], ["O", 0.212, 0.6739, 0.6968], ["O", 0.0106, 0.5606, 0.8955], ["O", 0.3178, 0.6388, 0.6519], ["O", 0.0329, 0.9445, 0.714], ["La", 0.2153, 0.1626, 0.6916], ["Be", 0.974, 0.3879, 0.6714], ["Be", 0.3126, 0.4742, 0.6649], ["Be", 0.529, 0.8635, 0.6636], ["Be", 0.3971, 0.8676, 0.7128], ["Be", 0.9356, 0.4401, 0.922], ["O", 0.1828, 0.2557, 0.8887], ["O", 0.9235, 0.2454, 0.7559], ["Be", 0.4041, 0.8019, 0.9395], ["O", 0.2225, 0.3654, 0.7789], ["O", 0.3083, 0.5121, 0.6989], ["O", 0.3839, 0.0038, 0.8057], ["O", 0.0012, 0.0506, 0.6551], ["O", 0.3281, 0.6679, 0.9609], ["Be", 0.3003, 0.7118, 0.7587], ["O", 0.7855, 0.6119, 0.9598], ["O", 0.3717, 0.9889, 0.7007], ["N", 0.0167, 0.5297, 0.654], ["O", 0.7857, 0.4291, 0.922], ["O", 0.3379, 0.1619, 0.9626], ["Be", 0.1823, 0.6604, 0.6609], ["Be", 0.1823, 0.5058, 0.779], ["Be", 0.7599, 0.1068, 0.7512], ["O", 0.6909, 0.3929, 0.8549], ["O", 0.9961, 0.4014, 0.7058], ["O", 0.9054, 0.8063, 0.7666], ["Be", 0.0601, 0.9305, 0.7486], ["O", 0.6289, 0.3269, 0.7162], ["La", 0.4957, 0.412, 0.8741], ["O", 0.1605, 0.8641, 0.7511], ["La", 0.3788, 0.0709, 0.7549], ["O", 0.1381, 0.3071, 0.9577], ["O", 0.4557, 0.4796, 0.6554], ["Be", 0.1563, 0.678, 0.8843], ["O", 0.4875, 0.9731, 0.6516], ["O", 0.661, 0.8639, 0.6536], ["O", 0.4732, 0.0699, 0.8734], ["O", 0.1527, 0.9055, 0.9047], ["O", 0.4819, 0.8146, 0.695], ["N", 0.6944, 0.7151, 0.7238], ["La", 0.9252, 0.699, 0.9171], ["La", 0.2507, 0.9872, 0.8501], ["Be", 0.9433, 0.2458, 0.7195], ["O", 0.041, 0.4515, 0.7964], ["Be", 0.8685, 0.0083, 0.9506], ["O", 0.419, 0.5877, 0.8915], ["Be", 0.8663, 0.5241, 0.6548], ["O", 0.6459, 0.1444, 0.7694], ["N", 0.2958, 0.681, 0.7929], ["Be", 0.2121, 0.2363, 0.7614], ["La", 0.5852, 0.647, 0.9386], ["O", 0.5311, 0.8116, 0.9201], ["O", 0.4058, 0.8579, 0.7466], ["La", 0.937, 0.4621, 0.8451], ["O", 0.4554, 0.4475, 0.9638], ["Be", 0.0134, 0.199, 0.6654], ["Be", 0.7366, 0.4567, 0.9506], ["La", 0.7276, 0.879, 0.8769], ["Be", 0.5342, 0.9837, 0.8613], ["O", 0.5213, 0.3678, 0.7885], ["Be", 0.6789, 0.7948, 0.753], ["O", 0.5008, 0.9651, 0.9552], ["O", 0.7263, 0.6784, 0.8982], ["La", 0.4193, 0.5154, 0.7476], ["O", 0.1514, 0.6977, 0.8507], ["N", 0.5731, 0.6967, 0.7781], ["O", 0.9063, 0.0233, 0.916], ["O", 0.1308, 0.0777, 0.7673], ["Be", 0.4219, 0.7444, 0.8942], ["La", 0.0489, 0.756, 0.6969], ["Be", 0.9848, 0.2975, 0.9508], ["La", 0.6908, 0.6203, 0.8067], ["O", 0.0556, 0.8875, 0.8225]]}, "structure_after_r2scan": {"lattice_angstrom": [[9.567, 5.524, 0.0], [-9.567, 5.524, 0.0], [0.0, 0.0, 45.701]], "sites_fractional": [["Ga", 0.0068, 0.5056, 0.6127], ["Ga", 0.171, 0.835, 0.613], ["Ga", 0.0035, 0.0086, 0.6156], ["Ga", 0.1713, 0.3347, 0.6133], ["Ga", 0.3364, 0.666, 0.611], ["Ga", 0.338, 0.1629, 0.6144], ["Ga", 0.4976, 0.5001, 0.6158], ["Ga", 0.6716, 0.8406, 0.6139], ["Ga", 0.5016, 0.9996, 0.6105], ["Ga", 0.673, 0.3416, 0.6132], ["Ga", 0.8357, 0.675, 0.6181], ["Ga", 0.8436, 0.1781, 0.6153], ["N", 0.1718, 0.6706, 0.5982], ["N", 0.3359, 0.9998, 0.598], ["N", 0.1735, 0.1688, 0.6003], ["N", 0.3356, 0.4994, 0.5988], ["N", 0.5031, 0.8333, 0.5986], ["N", 0.5023, 0.335, 0.6011], ["N", 0.6674, 0.6693, 0.6018], ["N", 0.8377, 0.0083, 0.6003], ["N", 0.6725, 0.1715, 0.6011], ["N", 0.8381, 0.5082, 0.5995], ["N", 0.003, 0.8398, 0.6019], ["N", 0.0069, 0.3382, 0.5991], ["Ga", 0.167, 0.6671, 0.5564], ["Ga", 0.3329, 0.9999, 0.5563], ["Ga", 0.1675, 0.1666, 0.5576], ["Ga", 0.3336, 0.4992, 0.5567], ["Ga", 0.5006, 0.8328, 0.5564], ["Ga", 0.4999, 0.3337, 0.5578], ["Ga", 0.6671, 0.6665, 0.5584], ["Ga", 0.8342, 0.0015, 0.5576], ["Ga", 0.6687, 0.1681, 0.5575], ["Ga", 0.8343, 0.5021, 0.5574], ["Ga", 0.9995, 0.8338, 0.5583], ["Ga", 0.0009, 0.3339, 0.557], ["N", 0.0, 0.5, 0.5431], ["N", 0.1667, 0.8333, 0.5431], ["N", 0.0, 0.0, 0.5431], ["N", 0.1667, 0.3333, 0.5431], ["N", 0.3333, 0.6667, 0.5431], ["N", 0.3333, 0.1667, 0.5431], ["N", 0.5, 0.5, 0.5431], ["N", 0.6667, 0.8333, 0.5431], ["N", 0.5, 0.0, 0.5431], ["N", 0.6667, 0.3333, 0.5431], ["N", 0.8333, 0.6667, 0.5431], ["N", 0.8333, 0.1667, 0.5431], ["Ga", 0.0, 0.5, 0.5003], ["Ga", 0.1667, 0.8333, 0.5003], ["Ga", 0.0, 0.0, 0.5003], ["Ga", 0.1667, 0.3333, 0.5003], ["Ga", 0.3333, 0.6667, 0.5003], ["Ga", 0.3333, 0.1667, 0.5003], ["Ga", 0.5, 0.5, 0.5003], ["Ga", 0.6667, 0.8333, 0.5003], ["Ga", 0.5, 0.0, 0.5003], ["Ga", 0.6667, 0.3333, 0.5003], ["Ga", 0.8333, 0.6667, 0.5003], ["Ga", 0.8333, 0.1667, 0.5003], ["N", 0.1667, 0.6667, 0.4863], ["N", 0.3333, 1.0, 0.4863], ["N", 0.1667, 0.1667, 0.4863], ["N", 0.3333, 0.5, 0.4863], ["N", 0.5, 0.8333, 0.4863], ["N", 0.5, 0.3333, 0.4863], ["N", 0.6667, 0.6667, 0.4863], ["N", 0.8333, 1.0, 0.4863], ["N", 0.6667, 0.1667, 0.4863], ["N", 0.8333, 0.5, 0.4863], ["N", 0.0, 0.8333, 0.4863], ["N", 1.0, 0.3333, 0.4863], ["Ga", 0.1667, 0.6667, 0.4434], ["Ga", 0.3333, 1.0, 0.4434], ["Ga", 0.1667, 0.1667, 0.4434], ["Ga", 0.3333, 0.5, 0.4434], ["Ga", 0.5, 0.8333, 0.4434], ["Ga", 0.5, 0.3333, 0.4434], ["Ga", 0.6667, 0.6667, 0.4434], ["Ga", 0.8333, 1.0, 0.4434], ["Ga", 0.6667, 0.1667, 0.4434], ["Ga", 0.8333, 0.5, 0.4434], ["Ga", 0.0, 0.8333, 0.4434], ["Ga", 1.0, 0.3333, 0.4434], ["N", 0.0, 0.5, 0.4294], ["N", 0.1667, 0.8333, 0.4294], ["N", 0.0, 0.0, 0.4294], ["N", 0.1667, 0.3333, 0.4294], ["N", 0.3333, 0.6667, 0.4294], ["N", 0.3333, 0.1667, 0.4294], ["N", 0.5, 0.5, 0.4294], ["N", 0.6667, 0.8333, 0.4294], ["N", 0.5, 0.0, 0.4294], ["N", 0.6667, 0.3333, 0.4294], ["N", 0.8333, 0.6667, 0.4294], ["N", 0.8333, 0.1667, 0.4294], ["Ga", 0.0, 0.5, 0.3866], ["Ga", 0.1667, 0.8333, 0.3866], ["Ga", 0.0, 0.0, 0.3866], ["Ga", 0.1667, 0.3333, 0.3866], ["Ga", 0.3333, 0.6667, 0.3866], ["Ga", 0.3333, 0.1667, 0.3866], ["Ga", 0.5, 0.5, 0.3866], ["Ga", 0.6667, 0.8333, 0.3866], ["Ga", 0.5, 0.0, 0.3866], ["Ga", 0.6667, 0.3333, 0.3866], ["Ga", 0.8333, 0.6667, 0.3866], ["Ga", 0.8333, 0.1667, 0.3866], ["N", 0.1667, 0.6667, 0.3726], ["N", 0.3333, 1.0, 0.3726], ["N", 0.1667, 0.1667, 0.3726], ["N", 0.3333, 0.5, 0.3726], ["N", 0.5, 0.8333, 0.3726], ["N", 0.5, 0.3333, 0.3726], ["N", 0.6667, 0.6667, 0.3726], ["N", 0.8333, 1.0, 0.3726], ["N", 0.6667, 0.1667, 0.3726], ["N", 0.8333, 0.5, 0.3726], ["N", 0.0, 0.8333, 0.3726], ["N", 1.0, 0.3333, 0.3726], ["H", 0.3333, 1.0, 0.3503], ["H", 0.1667, 0.1667, 0.3503], ["H", 0.3333, 0.5, 0.3503], ["H", 0.5, 0.8333, 0.3503], ["H", 0.6667, 0.6667, 0.3503], ["H", 0.6667, 0.1667, 0.3503], ["H", 0.8333, 0.5, 0.3503], ["H", 0.0, 0.8333, 0.3503], ["H", 1.0, 0.3333, 0.3503], ["Ga", 0.995, 0.4938, 0.9981], ["Ga", 0.1635, 0.8304, 0.9989], ["Ga", 0.997, 0.9949, 0.0016], ["Ga", 0.1611, 0.3293, 0.9977], ["Ga", 0.3325, 0.6641, 0.0011], ["Ga", 0.3298, 0.1627, 0.0019], ["Ga", 0.491, 0.4899, 0.0022], ["Ga", 0.6714, 0.8427, 0.0002], ["Ga", 0.4958, 0.9931, 0.996], ["Ga", 0.6558, 0.3248, 0.002], ["Ga", 0.825, 0.6604, 0.0011], ["Ga", 0.8337, 0.1633, 0.002], ["N", 0.1635, 0.6642, 0.0134], ["N", 0.3314, 0.9936, 0.0128], ["N", 0.1628, 0.165, 0.0141], ["N", 0.326, 0.4951, 0.0139], ["N", 0.4994, 0.8319, 0.0134], ["N", 0.4947, 0.3284, 0.0168], ["N", 0.6597, 0.6665, 0.0133], ["N", 0.834, 0.9985, 0.0163], ["N", 0.6607, 0.1587, 0.0128], ["N", 0.8282, 0.4937, 0.0137], ["N", 0.9964, 0.8256, 0.0137], ["N", 0.9991, 0.3329, 0.0146], ["Ga", 0.1656, 0.6661, 0.0563], ["Ga", 0.3337, 0.9986, 0.0561], ["Ga", 0.1661, 0.1676, 0.0567], ["Ga", 0.3313, 0.4988, 0.0567], ["Ga", 0.5002, 0.8338, 0.0563], ["Ga", 0.4994, 0.3328, 0.0582], ["Ga", 0.6656, 0.6673, 0.0566], ["Ga", 0.8335, 0.9998, 0.0579], ["Ga", 0.6652, 0.1647, 0.0563], ["Ga", 0.8335, 0.499, 0.0566], ["Ga", 0.0001, 0.8324, 0.0568], ["Ga", 0.0008, 0.334, 0.0567], ["N", 0.0, 0.5, 0.0708], ["N", 0.1667, 0.8333, 0.0708], ["N", 0.0, 0.0, 0.0708], ["N", 0.1667, 0.3333, 0.0708], ["N", 0.3333, 0.6667, 0.0708], ["N", 0.3333, 0.1667, 0.0708], ["N", 0.5, 0.5, 0.0708], ["N", 0.6667, 0.8333, 0.0708], ["N", 0.5, 0.0, 0.0708], ["N", 0.6667, 0.3333, 0.0708], ["N", 0.8333, 0.6667, 0.0708], ["N", 0.8333, 0.1667, 0.0708], ["Ga", 0.0, 0.5, 0.1137], ["Ga", 0.1667, 0.8333, 0.1137], ["Ga", 0.0, 0.0, 0.1137], ["Ga", 0.1667, 0.3333, 0.1137], ["Ga", 0.3333, 0.6667, 0.1137], ["Ga", 0.3333, 0.1667, 0.1137], ["Ga", 0.5, 0.5, 0.1137], ["Ga", 0.6667, 0.8333, 0.1137], ["Ga", 0.5, 0.0, 0.1137], ["Ga", 0.6667, 0.3333, 0.1137], ["Ga", 0.8333, 0.6667, 0.1137], ["Ga", 0.8333, 0.1667, 0.1137], ["N", 0.1667, 0.6667, 0.1277], ["N", 0.3333, 1.0, 0.1277], ["N", 0.1667, 0.1667, 0.1277], ["N", 0.3333, 0.5, 0.1277], ["N", 0.5, 0.8333, 0.1277], ["N", 0.5, 0.3333, 0.1277], ["N", 0.6667, 0.6667, 0.1277], ["N", 0.8333, 1.0, 0.1277], ["N", 0.6667, 0.1667, 0.1277], ["N", 0.8333, 0.5, 0.1277], ["N", 0.0, 0.8333, 0.1277], ["N", 1.0, 0.3333, 0.1277], ["Ga", 0.1667, 0.6667, 0.1705], ["Ga", 0.3333, 1.0, 0.1705], ["Ga", 0.1667, 0.1667, 0.1705], ["Ga", 0.3333, 0.5, 0.1705], ["Ga", 0.5, 0.8333, 0.1705], ["Ga", 0.5, 0.3333, 0.1705], ["Ga", 0.6667, 0.6667, 0.1705], ["Ga", 0.8333, 1.0, 0.1705], ["Ga", 0.6667, 0.1667, 0.1705], ["Ga", 0.8333, 0.5, 0.1705], ["Ga", 0.0, 0.8333, 0.1705], ["Ga", 1.0, 0.3333, 0.1705], ["N", 0.0, 0.5, 0.1845], ["N", 0.1667, 0.8333, 0.1845], ["N", 0.0, 0.0, 0.1845], ["N", 0.1667, 0.3333, 0.1845], ["N", 0.3333, 0.6667, 0.1845], ["N", 0.3333, 0.1667, 0.1845], ["N", 0.5, 0.5, 0.1845], ["N", 0.6667, 0.8333, 0.1845], ["N", 0.5, 0.0, 0.1845], ["N", 0.6667, 0.3333, 0.1845], ["N", 0.8333, 0.6667, 0.1845], ["N", 0.8333, 0.1667, 0.1845], ["Ga", 0.0, 0.5, 0.2273], ["Ga", 0.1667, 0.8333, 0.2273], ["Ga", 0.0, 0.0, 0.2273], ["Ga", 0.1667, 0.3333, 0.2273], ["Ga", 0.3333, 0.6667, 0.2273], ["Ga", 0.3333, 0.1667, 0.2273], ["Ga", 0.5, 0.5, 0.2273], ["Ga", 0.6667, 0.8333, 0.2273], ["Ga", 0.5, 0.0, 0.2273], ["Ga", 0.6667, 0.3333, 0.2273], ["Ga", 0.8333, 0.6667, 0.2273], ["Ga", 0.8333, 0.1667, 0.2273], ["N", 0.1667, 0.6667, 0.2413], ["N", 0.3333, 1.0, 0.2413], ["N", 0.1667, 0.1667, 0.2413], ["N", 0.3333, 0.5, 0.2413], ["N", 0.5, 0.8333, 0.2413], ["N", 0.5, 0.3333, 0.2413], ["N", 0.6667, 0.6667, 0.2413], ["N", 0.8333, 1.0, 0.2413], ["N", 0.6667, 0.1667, 0.2413], ["N", 0.8333, 0.5, 0.2413], ["N", 0.0, 0.8333, 0.2413], ["N", 1.0, 0.3333, 0.2413], ["H", 0.3333, 1.0, 0.2636], ["H", 0.1667, 0.1667, 0.2636], ["H", 0.3333, 0.5, 0.2636], ["H", 0.5, 0.8333, 0.2636], ["H", 0.6667, 0.6667, 0.2636], ["H", 0.6667, 0.1667, 0.2636], ["H", 0.8333, 0.5, 0.2636], ["H", 0.0, 0.8333, 0.2636], ["H", 1.0, 0.3333, 0.2636], ["O", 0.9104, 0.1701, 0.8681], ["O", 0.8247, 0.5202, 0.8033], ["O", 0.2031, 0.5791, 0.7451], ["O", 0.6747, 0.0693, 0.8381], ["O", 0.4589, 0.3097, 0.9163], ["O", 0.1698, 0.3314, 0.6547], ["La", 0.6331, 0.1774, 0.6845], ["N", 0.0223, 0.4975, 0.9567], ["O", 0.7003, 0.0704, 0.9101], ["N", 0.8364, 0.6539, 0.6597], ["Be", 0.8138, 0.703, 0.7402], ["O", 0.766, 0.1313, 0.7151], ["La", 0.626, 0.2326, 0.9066], ["O", 0.3417, 0.1167, 0.6534], ["Be", 0.1617, 0.6544, 0.9572], ["La", 0.8117, 0.9362, 0.6969], ["Be", 0.8356, 0.148, 0.838], ["La", 0.0631, 0.7413, 0.7953], ["Be", 0.4665, 0.3147, 0.9514], ["O", 0.7123, 0.3737, 0.6538], ["O", 0.6228, 0.3309, 0.9622], ["O", 0.4854, 0.835, 0.861], ["Be", 0.8684, 0.1562, 0.9048], ["O", 0.206, 0.8249, 0.6528], ["N", 0.2862, 0.7655, 0.9083], ["Be", 0.0189, 0.3077, 0.7851], ["O", 0.7431, 0.9572, 0.7578], ["Be", 0.2279, 0.8583, 0.9242], ["O", 0.981, 0.976, 0.962], ["O", 0.8881, 0.2301, 0.6561], ["O", 0.3637, 0.2337, 0.8368], ["O", 0.9285, 0.2049, 0.8121], ["Be", 0.4006, 0.347, 0.8123], ["La", 0.6369, 0.5213, 0.6907], ["O", 0.8533, 0.5941, 0.7288], ["O", 0.1239, 0.4341, 0.8603], ["O", 0.7035, 0.8887, 0.9595], ["La", 0.8111, 0.3899, 0.7536], ["O", 0.9401, 0.3162, 0.9163], ["O", 0.3137, 0.2688, 0.734], ["O", 0.8658, 0.1602, 0.963], ["Be", 0.6239, 0.9613, 0.9369], ["La", 0.1615, 0.1295, 0.9291], ["La", 0.5429, 0.9042, 0.7908], ["La", 0.1965, 0.4857, 0.9148], ["Be", 0.0733, 0.28, 0.8687], ["O", 0.4366, 0.4918, 0.8267], ["O", 0.0158, 0.1777, 0.7009], ["Be", 0.1595, 0.5267, 0.7122], ["Be", 0.3429, 0.974, 0.6639], ["La", 0.3132, 0.6165, 0.8345], ["O", 0.1599, 0.7979, 0.9569], ["La", 0.5831, 0.232, 0.8198], ["O", 0.7574, 0.8496, 0.828], ["Be", 0.351, 0.6709, 0.6873], ["La", 0.9432, 0.0074, 0.7944], ["O", 0.2105, 0.6748, 0.6955], ["O", 0.0226, 0.5773, 0.8972], ["O", 0.3132, 0.6356, 0.6514], ["O", 0.0295, 0.9303, 0.7132], ["La", 0.2085, 0.1484, 0.6907], ["Be", 0.9736, 0.3878, 0.671], ["Be", 0.3105, 0.4733, 0.6654], ["Be", 0.5319, 0.8711, 0.6632], ["Be", 0.4021, 0.8804, 0.712], ["Be", 0.9354, 0.4623, 0.9234], ["O", 0.1869, 0.2747, 0.8882], ["O", 0.925, 0.2441, 0.755], ["Be", 0.4006, 0.8093, 0.9382], ["O", 0.1746, 0.3169, 0.7778], ["O", 0.3085, 0.5171, 0.6992], ["O", 0.3895, 0.0181, 0.8049], ["O", 1.0, 0.0498, 0.6547], ["O", 0.3176, 0.6724, 0.9598], ["Be", 0.285, 0.745, 0.7569], ["O", 0.7836, 0.6247, 0.9612], ["O", 0.3701, 0.9953, 0.6996], ["N", 0.0116, 0.5305, 0.6539], ["O", 0.7959, 0.4676, 0.9218], ["O", 0.3384, 0.1722, 0.9625], ["Be", 0.1805, 0.6607, 0.6602], ["Be", 0.1675, 0.5577, 0.7779], ["Be", 0.7644, 0.1104, 0.7506], ["O", 0.6987, 0.3661, 0.8617], ["O", 0.9988, 0.4029, 0.7052], ["O", 0.9038, 0.8009, 0.7663], ["Be", 0.0626, 0.9132, 0.747], ["O", 0.6148, 0.3115, 0.719], ["La", 0.4329, 0.3977, 0.8739], ["O", 0.1565, 0.8373, 0.7507], ["La", 0.3885, 0.0915, 0.7545], ["O", 0.1366, 0.3198, 0.9566], ["O", 0.4539, 0.4797, 0.6555], ["Be", 0.1581, 0.7002, 0.8844], ["O", 0.487, 0.976, 0.651], ["O", 0.6627, 0.8693, 0.6533], ["O", 0.4799, 0.0815, 0.8683], ["O", 0.1558, 0.9236, 0.9062], ["O", 0.4803, 0.8198, 0.6941], ["N", 0.6888, 0.7127, 0.7239], ["La", 0.9309, 0.7262, 0.9197], ["La", 0.2497, 0.9888, 0.8504], ["Be", 0.9441, 0.247, 0.7191], ["O", 0.0345, 0.461, 0.7936], ["Be", 0.8672, 0.0161, 0.9499], ["O", 0.4101, 0.596, 0.8906], ["Be", 0.8567, 0.5191, 0.6541], ["O", 0.6513, 0.1498, 0.77], ["N", 0.2804, 0.706, 0.7919], ["Be", 0.1999, 0.2166, 0.7586], ["La", 0.5831, 0.6544, 0.9362], ["O", 0.5316, 0.8197, 0.9189], ["O", 0.4154, 0.8773, 0.7455], ["La", 0.9344, 0.4655, 0.8461], ["O", 0.4653, 0.4552, 0.9626], ["Be", 0.0122, 0.1976, 0.6656], ["Be", 0.7383, 0.4724, 0.9511], ["La", 0.7355, 0.8992, 0.8751], ["Be", 0.5424, 0.9944, 0.8581], ["O", 0.4943, 0.3495, 0.7873], ["Be", 0.6646, 0.7915, 0.7518], ["O", 0.4947, 0.9621, 0.9553], ["O", 0.7393, 0.7105, 0.8984], ["La", 0.3885, 0.508, 0.7498], ["O", 0.1456, 0.7139, 0.8507], ["N", 0.5561, 0.6958, 0.777], ["O", 0.9119, 0.0441, 0.9158], ["O", 0.1394, 0.0597, 0.7641], ["Be", 0.4253, 0.7625, 0.8925], ["La", 0.0347, 0.7369, 0.6963], ["Be", 0.9801, 0.308, 0.9509], ["La", 0.6744, 0.6267, 0.8063], ["O", 0.0554, 0.9114, 0.8233]]}, "definitions": "The barrier for holes is the channel's valence edge less the insulator's, and that for electrons is the insulator's conduction edge less the channel's. By our own rule, the glass's valence edge passes over one filled level for every 20 anions, which in oxides usually puts it 0.2 to 0.7 eV under the highest, and with nitrogen can put it further. Its conduction edge passes over up to as many empty levels that are spread over fewer than ten atoms.", "run_times": ["r²SCAN and HSE06 on the channel's crystal (4 atoms): 11 s on 16 vCPUs (Intel Xeon).", "melt, quench and vibrations of the glass with PET-MAD, 6 runs (118 atoms): 1,017 to 1,913 s each on 4 vCPUs (AMD EPYC, Intel Xeon).", "r²SCAN relaxation of the glass in the DFT code, 6 runs (118 atoms): 192 to 790 s each on 16 vCPUs (AMD EPYC, Intel Xeon).", "levels of the glass in the DFT code, once with HSE06 and twice with dielectric-dependent PBE0, 6 runs (118 atoms): 216 to 395 s each on 16 vCPUs (AMD EPYC, Intel Xeon).", "melt and quench of the insulator on the channel with PET-MAD, 10 runs (301 atoms): 750 to 2,170 s each on 16 vCPUs (AMD EPYC, Intel Xeon).", "r²SCAN relaxation of the stack in the DFT code, 10 runs (391 atoms): 477 to 1,384 s each on 16 vCPUs (AMD EPYC, Intel Xeon)."]}